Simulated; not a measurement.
{"formula": "AgAlSeS", "space_group": "Cc", "property": "point defect", "of": {"defect": "Se on S's site"}, "method": {"name": "HSE06 supercell at one k-point, with the atoms held where r²SCAN left them after a search in PBEsol, and corrected for its size", "program": "VASP 6.6.1, with our DFT code for the band gap and the permittivities, and pydefect 0.10.1 for the correction", "known_error": "This sort of defect wasn't checked systematically, but donors' levels deeper than 0.1 eV were 0.3 eV from measured ones on average, and anion vacancies' 0.5 eV."}, "notes": ["Charges from +2 to −2 were calculated, in a supercell of 48 atoms whose images lie 10.7 Å apart. There, at one mean-value k-point, away from Γ, VASP relaxed 15 defect structures with PBEsol, and then, with r²SCAN, the best at each charge that the defect held. A relaxation stops, often at its first step in the second functional, once it is predicted to gain under 4 meV more in the first or 8 meV in the second, and that gain is counted. One that runs out of steps may have up to 50 meV left. The size correction (after Kumagai and Oba) uses a static permittivity of 7.8 to 8.3 by axis.", "VASP then ran HSE06 on one of the defect's structures and on the perfect cell, with the atoms held. Those are the states that were stable in r²SCAN or might become so, and the hybrid hasn't tested any other charge. The valence-band top is the perfect cell's highest level, moved by r²SCAN's step from its k-point to the true top, and the gap of 2.7 eV is HSE06's by our DFT code.", "An electron that might trap itself beside it wasn't sought. Only the nearest neighbours are listed, so longer bonds may be left out.", "The remaining notes are on the crystal's structure and ground state.", "r²SCAN puts Cu's and Ag's filled d levels too high, so such a compound's gap is typically 0.6 to 1.1 eV too narrow, and can close."], "caution": "Some of these results are doubtful; see the notes after them.", "structure": {"cell": {"a": 8.291, "b": 8.303, "c": 6.677, "beta": 127.36}, "sites": [["Ag", "4a", 0, 0.1414, 0], ["Al", "4a", 0.016, 0.3799, 0.5011], ["Se", "4a", 0.1545, 0.1399, 0.747], ["S", "4a", 0.1173, 0.4013, 0.2543]], "relaxed_in": "r²SCAN", "starting_structure": "a calculated one, made by putting other elements into a structure from the Materials Project or the Crystallography Open Database and relaxing it with the learned potential PET-OMat"}, "values": {"host_band_gap_eV": 2.68, "stable_charges": [0], "transition_levels": []}, "ground_state": {"method": "r²SCAN", "program": "our DFT code", "energy_above_hull_meV_per_atom": 4, "magnetic_order": "none"}, "notes_on_the_results": {"notes": ["The defect is neutral at every Fermi level, with no level found in the gap. No positive state was found to be stable in the gap. No negative state was found to be stable in the gap.", "Counting from the valence-band top, the study from r²SCAN's energies, in the same gap, has no level in the gap.", "At a charge of 0, it has 2 Al at 2.38 Å and 2 Ag at 2.65 Å, where S had 2 Al at 2.27 Å and 2 Ag at 2.55 Å.", "HSE06 often makes so wide a gap too narrow, by a few tenths of an eV or, in the widest, by over 2 eV, so levels may lie further from one edge or both than is given, and one just inside the true gap may be missed."]}, "run_times": {"this_property": ["Our DFT code, r²SCAN single point (8 atoms, 60 k-points): 10 s on 4 vCPUs (AMD EPYC).", "Our DFT code, HSE06 single point with band energies (8 atoms, 60 k-points, bands at 3 k-points): 54 s on 16 vCPUs (AMD EPYC).", "Our DFT code, r²SCAN single point with band energies (8 atoms, 5×5×5 k-mesh, bands at 4 k-points): 14 s on 4 vCPUs (AMD EPYC).", "Our DFT code, r²SCAN DFPT Γ-point phonons, permittivity and Born charges with their ground state (8 atoms, 80 k-points, further k-points of its own for the field's response): 42 s on 16 vCPUs (AMD EPYC).", "pydefect, finite-size charge corrections, 12 runs: 2 to 3 s each on 4 vCPUs (AMD EPYC), summing to 26 s.", "Its runs, timed or not, include those on the perfect crystal, and the semilocal search for the defect's structures."]}}